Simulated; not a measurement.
{"formula": "Sr2Cu5Zn5", "space_group": "Pmmm", "property": "Bader charges", "method": {"name": "r²SCAN, with Bader's analysis of the density", "program": "our DFT code", "known_error": "In our tests on over 100 crystals, our DFT code's and VASP's mean charges of an element differed by 0.01 e in the median, and by about 0.3 e at most, in perchlorates, where our DFT code's match a calculation with all the electrons."}, "notes": ["Sites are numbered by element in the order of the structure's list, and are given only where an element's atoms differ by 0.05 e or more.", "A Bader charge is not an oxidation state: in a salt it's usually smaller, and in an alloy it also counts how the atoms share the space.", "Our own script averages the atoms' charges, and gives any maximum of the density on a bond between two like atoms of a non-metal or metalloid to those atoms.", "Electrons between the atoms, as in an electride, count as an atom's unless the density has a maximum there."], "values": {"mean_charges_e": {"Sr": 1.33, "Cu": -0.37, "Zn": -0.16}, "charges_of_unlike_sites_e": {"Zn1": -0.22, "Zn2": -0.11, "Zn3": -0.17}, "mean_basin_volumes_Å3": {"Sr": 18.2, "Cu": 17.1, "Zn": 16.3}}, "structure": {"cell": {"a": 4.048, "b": 5.354, "c": 9.376}, "sites": [["Sr", "1a", 0, 0, 0], ["Sr", "1g", 0, 0.5, 0.5], ["Cu", "1d", 0.5, 0, 0.5], ["Cu", "4v", 0.5, 0.2469, 0.2515], ["Zn", "1f", 0.5, 0.5, 0], ["Zn", "2q", 0, 0, 0.3326], ["Zn", "2r", 0, 0.5, 0.1745]], "relaxed_in": "r²SCAN", "starting_structure": "a calculated one from the Alexandria database"}, "ground_state": {"method": "r²SCAN", "program": "our DFT code", "energy_above_hull_meV_per_atom": 28, "magnetic_order": "none"}, "run_times": {"this_property": ["Our DFT code, r²SCAN single point with Bader charges (12 atoms, 432 k-points): 53 s on 4 vCPUs (AMD EPYC)."]}}